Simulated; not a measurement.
{"formula": "BaSrSn2Se4", "space_group": "P2/m", "property": "spin–orbit splittings at the band edges", "method": {"name": "r²SCAN with spin–orbit coupling", "program": "dft", "known_error": "In our tests on 11 semiconductors with no atom heavier than tellurium, r²SCAN's split-off energies were typically 5% under the measured ones (in Carrier and Wei, arXiv:cond-mat/0403409), while its gaps are usually too narrow, and its spin splittings have had only one test against measurement (Sakano et al., arXiv:1205.3005)."}, "notes": ["The bands, and so the gap, were made self-consistent with spin–orbit coupling, with no atom moved.", "The crystal has an inversion, which with time reversal keeps every level twofold, so no band's spins are split.", "Coordinates of k are in the reciprocal axes of the conventional cell.", "The remaining notes are on the crystal's structure and ground state.", "The gap in r²SCAN+rVV10 is typically 20 to 30% too narrow, by our tests."], "values": {"r²SCAN_gap_without_the_coupling_eV": 1.29, "r²SCAN_gap_with_the_coupling_eV": 1.23, "valence_top_at": "zone-boundary point k = (0, 0, 0.5)", "conduction_bottom_at": "zone-boundary point k = (0, 0, 0.5)", "valence_spin_splitting_meV": 0, "valence_spin_splitting_coefficient_α_eV_Å": 0, "conduction_spin_splitting_meV": 0, "conduction_spin_splitting_coefficient_α_eV_Å": 0}, "structure": {"cell": {"a": 7.642, "b": 4.406, "c": 7.652, "beta": 109.38}, "sites": [["Ba", "1a", 0, 0, 0], ["Sr", "1e", 0.5, 0.5, 0], ["Sn", "1f", 0, 0.5, 0.5], ["Sn", "1g", 0.5, 0, 0.5], ["Se", "2m", 0.2537, 0, 0.74], ["Se", "2n", 0.2622, 0.5, 0.2644]], "relaxed_in": "r²SCAN+rVV10", "starting_structure": "a calculated one from the Alexandria database"}, "ground_state": {"method": "r²SCAN+rVV10", "program": "dft", "energy_above_hull_meV_per_atom": 104, "magnetic_order": "none"}, "notes_on_the_results": {"notes": ["Without the coupling, neither edge is a threefold level that lies clear of the other bands, so no split-off energy is given."]}, "run_times": {"this_property": ["r²SCAN single point, 2 runs (8 atoms): 10 s (36 k-points) and 14 s (144 k-points) on 4 vCPUs (AMD EPYC).", "r²SCAN single point with band energies, 2 runs (8 atoms, 36 k-points): 15 s (bands at 39 k-points) and 16 s (bands at 110 k-points) on 4 vCPUs (AMD EPYC).", "r²SCAN+SOC single point with band energies (8 atoms, 36 k-points, with a search for the band edges over many further k-points): 12 s on 16 vCPUs (AMD EPYC).", "Together these used 6.9 vCPU-minutes."]}}